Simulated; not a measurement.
{"formula": "ScZrP", "space_group": "Pnma", "property": "plasma frequency and Fermi velocity", "method": {"name": "r²SCAN", "program": "The DFT code and BoltzTraP2 26.3.1", "known_error": "In our tests on 28 metals, its plasma frequencies missed the measured ones by 13% in the median and were mostly too high, most of all in the magnets Fe and FeSn, at 1.7 and 2.6 times the measured."}, "notes": ["BoltzTraP2 interpolated the bands from 2880 irreducible k-points. The sums over the Fermi surface are at 300 K, without spin–orbit coupling. The plasma frequency is Drude's, unscreened. All electrons are taken to have one mean free path λ, which isn't calculated. Correlations that make electrons heavier are left out.", "These are the figures of the magnetic order that is given, and can change much with that order."], "caution": "The crystal's structure or ground state is in some doubt; see the notes after the results.", "values": {"plasma_frequency_eV": 2.03, "rms_fermi_velocity_1e5_m_per_s": 2.17, "resistivity_times_mean_free_path_1e-16_ohm_m2": 29.0, "lowest_plasma_frequency_eV": 2.0, "highest_plasma_frequency_eV": 2.04, "resistivity_times_mean_free_path_along_best_axis_1e-16_ohm_m2": 27.7, "resistivity_times_mean_free_path_along_worst_axis_1e-16_ohm_m2": 31.0, "spin_polarisation_of_current_percent": 11}, "structure": {"cell": {"a": 6.913, "b": 3.779, "c": 8.385}, "sites": [["Sc", "4c", 0.1356, 0.25, 0.0582], ["Zr", "4c", 0.038, 0.25, 0.6641], ["P", "4c", 0.2505, 0.25, 0.3585]], "relaxed_in": "r²SCAN", "starting_structure": "a calculated one from the Alexandria database"}, "ground_state": {"method": "r²SCAN", "program": "dft", "energy_above_hull_meV_per_atom": 57, "magnetic_order": "ferromagnetic", "kind_of_order_is_decided_in_this_method": false}, "notes_on_the_results": {"notes": ["The plasma frequency is 2.04 eV along b, 2.04 along a and 2.00 along c, with a root mean square of 2.03.", "The resistivity times λ is 27.7 × 10⁻¹⁶ Ω m² along a, 28.6 along c and 31.0 along b, with a harmonic mean of 29.0.", "The mean plasma frequency is 1.51 eV for the majority spin and 1.35 eV for the minority spin, which add in squares. In these sums the two spins have 0.41 and 0.21 states per eV and atom, with root-mean-square velocities of 1.98 and 2.49 × 10⁵ m/s. With one relaxation time, the current's spin polarisation is 11%, in favour of the majority spin.", "The remaining notes are on the crystal's structure and ground state.", "Another structure of this formula, one from Alexandria in space group P-62m, lies 39 meV per atom below the crystal.", "The magnetic order is undecided, since the lowest states are too close to rank with confidence. DFT often gives a metal weak moments that the real one lacks, so this one's may not be real."]}, "run_times": {"this_property": ["r²SCAN single point with band energies, 13 runs (12 atoms, 396 k-points, spin-polarised): from 24 s to 69 s (both of those: bands at 320 k-points) on 16 vCPUs, summing to 8.3 min.", "BoltzTraP2, band interpolation and Boltzmann transport, 5 runs (12 atoms, 16 bands): from 4 s (69 irreducible k-points) to 55 s (2,880 irreducible k-points) on 4 vCPUs (Intel Xeon), summing to 78 s.", "Together these used 2.3 vCPU-hours."]}}